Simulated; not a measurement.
{"material": "amorphous SiO₂/largely crystalline HfO₂ with an oxide layer of 75% Li and 25% Ga", "family": "dipole layers between amorphous silica and largely crystalline hafnia", "design": {"dopant": "Li", "codopant": "Ga", "share": 25}, "added_cations_1e14_per_cm2": {"Ga": 1.81, "Li": 5.44}, "method": "Learned potentials made this structure. NEP89 quenched the two films, and PET-MAD relaxed them, and then, with every mass set to 25 u, melted the middle of the stack at 5000 K, held it at 3200 K for 4.5 ps, cooled it to 1400 K in 9 ps and then to 100 K, and relaxed it. r²SCAN at 500 eV (PAW, Γ point, dipole correction) then relaxed it for up to 12 steps, towards 0.12 eV/Å. Atoms tagged 0 stayed where the potentials put them, and those tagged 2 moved as one body. The undoped stacks' and crystalline oxides' values were calculated beforehand in the DFT code, with the same PAW files. A threshold shift is the vacuum step of a blank, which is the same stack with a layer of HfO₂, less this stack's.", "check_against_measurements": "This method missed its check: for six elements, differences between mean shifts were 0.32 V off, where 0.25 was allowed and predicting no change gives 0.44. That supports a large change's direction, and not its size. The other quantities are unchecked. No measured shift was compared for Ga. No measured shift was compared for Li.", "limits": "There is no silicon channel, gate metal or fixed charge, and the layer was put at the interface by hand. The potentials have no explicit long-range electrostatics. PET-MAD's energies favour large dipoles more than r²SCAN's do, so it probably exaggerates differences between layers. The slab's free faces can set its gap. The melt's height is fixed by an assumed volume for each oxide, which the added thickness mostly repeats.", "note": "This is one small glass. Its step scatters from glass to glass by 0.6 to 1.2 V, depending on the layer, so only the mean of many is a prediction. A state's shares are as the DFT code divides it among the atoms, and another division would give other shares.", "zero_of_the_shifts": "The blank only adds HfO₂ to HfO₂, which should shift nothing, yet its vacuum step lies 0.26 ± 0.05 V from that of the stack with no layer, for an unknown cause. So the zero of these shifts is unsure by about that much, and those from the blank were mostly more negative than the measured ones.", "threshold_shift_of_all_cells_V": {"mean": -0.715, "standard_error": 0.075, "cells": 126, "mean_from_the_stack_with_no_layer": -0.449}, "r2SCAN": {"vacuum_step_hafnia_less_silica_eV": -1.2, "slab_gap_eV": 4.563, "highest_filled_state_shares": {"Si": 0.0, "O": 0.95, "Hf": 0.04, "Li": 0.0, "Ga": 0.0}, "lowest_empty_state_shares": {"Si": 0.0, "O": 0.39, "Hf": 0.6, "Li": 0.0, "Ga": 0.0}, "threshold_shift_V": -0.892, "largest_force_left_eV_per_angstrom": 0.089, "dopants": {"Ga": {"effective_coordination_number": 4.75, "oxygen_bond_angstrom": 1.941, "share_of_its_oxygens_on_Si": 0.1, "share_of_its_oxygens_on_Hf": 0.9}, "Li": {"effective_coordination_number": 3.16, "oxygen_bond_angstrom": 1.991, "share_of_its_oxygens_on_Si": 0.72, "share_of_its_oxygens_on_Hf": 0.56}}, "Si_O_Si_bridges": 43, "oxygens_on_one_Si": 11, "O_O_bonds": 0}, "structure_from_the_learned_potentials": {"cell_angstrom": [10.5, 10.5, 28.0], "elements": "Si O Si Si Si O O O O Si O O Si O O O O O Si O O Si O O Si Si O Si O Si O O O O Si O O Si O Si O O O Si Si O Si Si Si O Si O O O Si O O O O O O O O Si O O O O O Si O O O Hf Hf Hf Hf Hf Hf O Hf O Hf O O O O O Hf Hf O O O O Hf O O O Hf O O O O O Hf O O O O Hf Hf Hf Hf O O O O O O O O Hf O Hf O O O Hf O O O O Hf O O O O Hf O Hf O O Hf O Li Li Li Li O Ga O O Ga O O Li Li O", "tags": "11110110001110111110001100100110001001000111100100111100011001000011011112122121111121212221122221111212121121221211221111211221112211222222122211111111111111", "positions_angstrom": [[10.127, 8.444, 11.457], [1.075, 8.283, 10.792], [5.901, 7.866, 13.738], [2.346, 7.452, 9.872], [8.864, 7.868, 6.552], [10.151, 2.092, 12.036], [2.223, 6.125, 10.916], [5.533, 2.681, 6.889], [7.373, 4.471, 6.249], [2.384, 2.802, 9.105], [9.74, 5.315, 14.322], [9.235, 4.034, 10.508], [4.867, 3.65, 11.284], [10.433, 10.126, 8.78], [5.161, 10.342, 10.797], [8.819, 1.117, 10.042], [8.805, 8.226, 10.536], [3.068, 1.439, 9.828], [7.708, 7.545, 9.563], [9.747, 3.645, 5.6], [7.304, 3.575, 8.693], [9.928, 2.061, 5.98], [4.746, 7.997, 14.89], [9.988, 7.489, 12.737], [4.35, 5.27, 9.009], [6.373, 3.944, 7.4], [3.396, 8.702, 10.39], [0.784, 9.171, 7.768], [3.167, 4.187, 8.89], [2.348, 4.982, 12.054], [0.835, 4.31, 12.175], [6.188, 0.344, 5.87], [8.029, 0.079, 7.716], [1.421, 7.861, 8.453], [0.052, 3.364, 11.126], [2.064, 2.247, 7.641], [4.922, 0.519, 8.223], [5.975, 3.067, 14.138], [10.311, 8.581, 6.631], [8.949, 4.845, 6.382], [3.718, 6.763, 9.088], [5.11, 8.03, 12.284], [6.617, 6.429, 13.927], [8.461, 4.601, 9.231], [4.644, 0.996, 9.762], [1.906, 10.106, 7.084], [2.13, 1.106, 6.508], [9.17, 0.834, 11.637], [5.07, 1.144, 6.723], [5.334, 5.141, 7.74], [4.986, 8.679, 10.811], [6.909, 9.112, 13.824], [5.353, 2.29, 10.474], [7.745, 5.946, 9.744], [7.746, 10.481, 6.11], [3.649, 1.097, 5.924], [9.071, 6.394, 5.877], [5.201, 4.924, 10.358], [5.643, 3.67, 12.665], [9.815, 1.931, 7.609], [0.899, 1.515, 5.509], [1.158, 7.243, 14.769], [9.45, 4.824, 7.939], [9.256, 0.728, 8.548], [8.181, 7.773, 8.037], [7.981, 8.925, 5.67], [3.26, 3.676, 11.532], [7.846, 0.73, 12.466], [8.751, 1.072, 5.393], [10.184, 6.898, 14.231], [6.212, 8.121, 9.883], [1.003, 2.983, 9.889], [10.331, 9.45, 16.669], [6.976, 9.403, 22.178], [7.883, 5.492, 15.164], [8.726, 6.819, 21.079], [5.223, 1.567, 21.077], [3.57, 5.58, 18.41], [5.223, 6.816, 21.08], [3.408, 7.092, 17.002], [6.901, 5.605, 18.438], [8.694, 9.382, 18.708], [7.481, 0.282, 14.647], [7.411, 3.66, 14.558], [1.722, 0.198, 22.548], [8.192, 4.771, 17.105], [10.478, 5.41, 20.6], [1.754, 6.274, 18.991], [10.475, 9.406, 22.179], [1.723, 6.817, 21.084], [10.471, 0.159, 20.595], [1.721, 1.37, 19.004], [3.336, 1.405, 16.999], [3.472, 0.154, 20.593], [10.475, 4.153, 22.181], [6.975, 2.68, 20.789], [1.722, 3.004, 22.604], [5.216, 6.693, 18.976], [8.725, 8.152, 17.111], [10.177, 10.05, 11.806], [8.661, 6.626, 18.947], [8.726, 8.254, 22.606], [7.516, 9.71, 16.471], [5.223, 0.196, 22.549], [7.038, 0.254, 18.251], [10.475, 7.936, 20.789], [3.078, 3.958, 17.346], [5.079, 9.46, 17.822], [8.722, 0.196, 22.553], [3.435, 0.081, 18.493], [8.725, 1.568, 21.078], [3.475, 9.403, 22.177], [10.458, 0.054, 18.494], [1.724, 8.257, 22.607], [2.073, 9.746, 15.376], [5.94, 1.455, 14.006], [6.976, 0.153, 20.593], [3.473, 7.929, 20.791], [4.876, 3.478, 15.264], [8.7, 1.398, 18.881], [5.224, 1.344, 18.924], [4.954, 2.629, 17.13], [10.474, 2.687, 20.786], [0.692, 0.678, 15.29], [1.484, 2.562, 15.169], [6.975, 7.93, 20.79], [8.721, 5.445, 22.55], [1.605, 8.223, 16.543], [1.835, 9.342, 18.32], [0.017, 7.01, 17.164], [5.224, 3.004, 22.603], [3.47, 5.402, 20.597], [10.435, 5.558, 18.484], [5.434, 4.246, 18.232], [6.972, 5.404, 20.595], [3.473, 2.68, 20.79], [5.222, 5.445, 22.553], [3.473, 4.152, 22.18], [8.726, 3.004, 22.606], [1.721, 1.569, 21.075], [9.414, 0.629, 14.544], [5.224, 8.255, 22.604], [6.974, 4.151, 22.178], [1.724, 5.446, 22.56], [3.055, 7.05, 14.15], [3.056, 3.947, 14.811], [9.185, 2.789, 17.511], [6.116, 0.982, 12.104], [6.675, 1.602, 16.741], [5.108, 7.973, 16.714], [0.323, 3.85, 17.757], [8.926, 7.447, 15.146], [1.68, 2.69, 17.178], [0.161, 1.426, 17.043], [2.847, 5.347, 13.502], [1.793, 10.055, 10.689], [0.354, 3.784, 14.076], [6.793, 6.999, 16.859]]}, "structure_after_r2SCAN": {"cell_angstrom": [10.5, 10.5, 28.0], "elements": "Si O Si Si Si O O O O Si O O Si O O O O O Si O O Si O O Si Si O Si O Si O O O O Si O O Si O Si O O O Si Si O Si Si Si O Si O O O Si O O O O O O O O Si O O O O O Si O O O Hf Hf Hf Hf Hf Hf O Hf O Hf O O O O O Hf Hf O O O O Hf O O O Hf O O O O O Hf O O O O Hf Hf Hf Hf O O O O O O O O Hf O Hf O O O Hf O O O O Hf O O O O Hf O Hf O O Hf O Li Li Li Li O Ga O O Ga O O Li Li O", "tags": "11110110001110111110001100100110001001000111100100111100011001000011011112122121111121212221122221111212121121221211221111211221112211222222122211111111111111", "positions_angstrom": [[10.146, 8.548, 11.413], [1.11, 8.368, 10.786], [5.777, 8.084, 13.731], [2.367, 7.504, 9.853], [8.864, 7.868, 6.552], [10.177, 2.168, 11.999], [2.233, 6.21, 10.921], [5.533, 2.681, 6.889], [7.373, 4.471, 6.249], [2.384, 2.802, 9.105], [9.769, 5.751, 14.503], [9.239, 4.097, 10.507], [4.871, 3.741, 11.335], [10.433, 10.126, 8.78], [5.183, 10.41, 10.807], [8.811, 1.206, 9.996], [8.841, 8.231, 10.504], [3.059, 1.451, 9.846], [7.716, 7.563, 9.562], [9.747, 3.645, 5.6], [7.304, 3.575, 8.693], [9.928, 2.061, 5.98], [4.638, 8.398, 14.858], [9.991, 7.702, 12.763], [4.35, 5.27, 9.009], [6.373, 3.944, 7.4], [3.425, 8.779, 10.294], [0.784, 9.171, 7.768], [3.167, 4.187, 8.89], [2.31, 5.129, 12.107], [0.806, 4.439, 12.167], [6.188, 0.344, 5.87], [8.029, 0.079, 7.716], [1.421, 7.861, 8.453], [0.066, 3.454, 11.128], [2.064, 2.247, 7.641], [4.922, 0.519, 8.223], [6.052, 3.319, 14.233], [10.311, 8.581, 6.631], [8.949, 4.845, 6.382], [3.718, 6.763, 9.088], [5.02, 8.095, 12.258], [6.457, 6.656, 14.05], [8.45, 4.621, 9.224], [4.647, 1.038, 9.76], [1.906, 10.106, 7.084], [2.13, 1.106, 6.508], [9.186, 0.947, 11.576], [5.07, 1.144, 6.723], [5.334, 5.141, 7.74], [4.994, 8.748, 10.783], [6.851, 9.271, 13.667], [5.29, 2.361, 10.496], [7.717, 5.962, 9.733], [7.746, 10.481, 6.11], [3.649, 1.097, 5.924], [9.071, 6.394, 5.877], [5.204, 4.97, 10.363], [5.733, 3.708, 12.668], [9.815, 1.931, 7.609], [0.899, 1.515, 5.509], [1.086, 7.783, 14.872], [9.45, 4.824, 7.939], [9.256, 0.728, 8.548], [8.181, 7.773, 8.037], [7.981, 8.925, 5.67], [3.288, 3.833, 11.689], [7.818, 0.886, 12.348], [8.751, 1.072, 5.393], [10.138, 7.347, 14.33], [6.237, 8.172, 9.895], [1.031, 3.054, 9.907], [10.212, 10.025, 16.711], [6.795, 10.063, 22.196], [7.869, 5.858, 15.198], [8.545, 7.479, 21.097], [5.042, 2.227, 21.094], [3.404, 6.191, 18.438], [5.042, 7.477, 21.098], [3.284, 7.691, 17.02], [6.712, 6.287, 18.472], [8.515, 9.999, 18.694], [7.6, 0.391, 14.428], [7.451, 4.021, 14.612], [1.541, 0.858, 22.565], [8.008, 5.373, 17.165], [10.298, 6.07, 20.617], [1.574, 6.905, 18.975], [10.294, 10.066, 22.196], [1.542, 7.477, 21.101], [10.29, 0.82, 20.612], [1.535, 2.04, 18.993], [3.189, 2.015, 17.036], [3.291, 0.815, 20.61], [10.294, 4.814, 22.198], [6.794, 3.34, 20.806], [1.541, 3.664, 22.622], [5.026, 7.349, 19.008], [8.567, 8.747, 17.12], [10.154, 10.151, 11.712], [8.494, 7.253, 18.968], [8.544, 8.915, 22.624], [7.399, 10.353, 16.416], [5.042, 0.856, 22.567], [6.881, 0.907, 18.27], [10.294, 8.596, 20.806], [2.915, 4.567, 17.354], [4.905, 10.107, 17.769], [8.541, 0.856, 22.571], [3.271, 0.69, 18.506], [8.544, 2.228, 21.096], [3.294, 10.063, 22.195], [10.268, 0.684, 18.512], [1.543, 8.917, 22.625], [2.048, 10.284, 15.555], [6.122, 1.7, 14.195], [6.795, 0.813, 20.611], [3.292, 8.59, 20.809], [4.864, 3.788, 15.24], [8.566, 2.019, 18.938], [5.011, 1.949, 18.971], [4.807, 3.25, 17.225], [10.293, 3.348, 20.803], [0.636, 1.165, 15.348], [1.405, 3.056, 15.217], [6.794, 8.59, 20.807], [8.54, 6.106, 22.568], [1.465, 8.774, 16.675], [1.66, 9.957, 18.418], [-0.177, 7.584, 17.188], [5.043, 3.664, 22.62], [3.289, 6.063, 20.615], [10.256, 6.146, 18.51], [5.241, 4.932, 18.248], [6.791, 6.064, 20.612], [3.292, 3.341, 20.807], [5.041, 6.105, 22.57], [3.292, 4.812, 22.198], [8.545, 3.664, 22.624], [1.54, 2.229, 21.093], [9.522, 0.81, 14.364], [5.044, 8.915, 22.621], [6.793, 4.812, 22.196], [1.543, 6.107, 22.577], [2.9, 7.297, 14.316], [3.014, 4.192, 14.856], [8.913, 3.368, 17.482], [6.079, 1.241, 12.105], [6.614, 2.416, 17.032], [4.954, 8.602, 16.687], [0.142, 4.449, 17.761], [8.821, 7.934, 15.139], [1.5, 3.268, 17.237], [-0.061, 2.006, 17.016], [2.63, 5.586, 13.588], [1.886, 10.117, 10.682], [0.538, 4.403, 14.161], [6.637, 7.697, 16.94]]}, "run_times": ["melt and quench of 2 cells with the learned potential PET-MAD, 64 runs (158 atoms): 2,067 to 6,569 s each on 4 vCPUs (AMD EPYC, Intel Xeon).", "r²SCAN relaxation, 126 runs (158 atoms): 96 to 869 s each on 16 vCPUs (AMD EPYC, Intel Xeon).", "HSE06 single point, 4 runs (158 atoms): 362 to 880 s each on 16 vCPUs (AMD EPYC, Intel Xeon)."]}